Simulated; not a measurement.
{"formula": "Ga4Sb3As", "space_group": "P-43m", "property": "barrier to an ion's migration", "of": {"ion": "Ga", "charge": 3, "mechanism": "vacancy", "path": "the easiest"}, "method": {"name": "r²SCAN+rVV10 in a supercell, on paths from nudged elastic bands in the learned potential PET-MAD", "program": "The DFT code, with UPET 0.3.1 and ASE 3.30 for the paths"}, "notes": ["The barrier is the least energy, above the lowest form of one isolated vacancy, at which the hops that were found join into an endless path. The energy to make the vacancy, its binding to other defects, and zero-point motion are left out.", "The potential's own values and the size corrections come from structures that the learned potential PET-MAD relaxed and DFT didn't. The potential was trained on r²SCAN, and has no notion of charge.", "Each energy has its own size correction, for the strain between the defect and its periodic copies, which the potential finds in a cell of 256 atoms. By a sum over point charges, the charge's interaction with its copies makes the barrier too high by about 1.1 eV divided by the static permittivity, which wasn't calculated.", "The limiting hop is that of DFT's path, and needn't be the one that sets the potential's own barrier.", "Fixed settings of the search for hops, unless a run says otherwise: BFGS relaxes the defect's forms to 0.015 eV/Å or for 150 steps, whichever comes first. A band starts with 5 to 9 images between its ends, and has springs of 1 eV/Å² and the improved tangent. FIRE moves it to 0.3 eV/Å or for 25 steps, and then, with its top image climbing and looser limits for the others, to 0.04 eV/Å or for 80 steps. A band that passes a resting place is split there. A top image that hasn't settled is then moved on its own, by BFGS. A hop is given up if its ends relax to other places, if over 0.12 eV/Å is left on its top image, or if an atom jumps over 2.2 Å between images. In a larger cell BFGS relaxes each form and saddle to 0.01 eV/Å or for 110 steps, with a saddle kept from moving along its band. Any band still running 120 minutes into the search is stopped, and so is any relaxation at 180 minutes.", "Fixed settings of DFT's correction of a hop: it takes up to 10 quasi-Newton steps, which start from the potential's force constants and move no atom over 0.2 Å. They end once the next is predicted to change the energy by under 0.02 eV, or 0.06 after the last that is allowed, and that change is added. A saddle whose first forces reach 0.15 eV/Å (rms) is also tested by a step off it, if any step is left.", "The values leave out spin–orbit coupling.", "The remaining notes are on the crystal's structure and ground state.", "With spin–orbit coupling a gap in r²SCAN+rVV10 is usually too narrow, so it needn't be nearer the real one than the gap without."], "caution": "Some of these results are doubtful; see the notes after them.", "values": {"barrier_eV": 1.5, "path_crosses_the_crystal": "in all three directions", "hops_calculated_in_DFT": [{"between": "two Ga sites", "length_Å": 4.39, "direction": "along ⟨110⟩", "saddle_above_the_lowest_form_eV": 1.5}, {"between": "two Ga sites", "length_Å": 4.09, "direction": "along ⟨110⟩", "saddle_above_the_lowest_form_eV": 1.5}, {"between": "two Ga sites", "length_Å": 4.24, "direction": "along ⟨110⟩", "saddle_above_the_lowest_form_eV": 1.64}], "neighbours_of_the_moving_ion": {"at_the_limiting_saddle": "1 As at 2.40 Å and 4 Sb at 2.85 to 3.11 Å", "nearest_other_atom_there": "Ga at 3.51 Å", "nearest_As_there_had_they_not_moved": "1.92 Å", "nearest_As_when_it_is_on_its_lattice_site": "1 at 2.50 Å"}, "size_correction_in_the_barrier_eV": 0.01, "by_the_learned_potential_alone": {"barrier_eV": 1.74, "energies_along_the_limiting_hop_without_size_correction_eV": [0.0, 0.25, 0.92, 1.57, 1.78, 1.68, 1.24, 0.36, 0.0], "limiting_hop_bows_by_Å": 0.6}}, "structure": {"cell": {"a": 5.993}, "sites": [["Ga", "4e", 0.241, 0.241, 0.241], ["Sb", "3c", 0, 0.5, 0.5], ["As", "1a", 0, 0, 0]], "relaxed_in": "r²SCAN+rVV10", "starting_structure": "an ordered model of a disordered alloy, made by putting other elements into a structure from the Materials Project or the Crystallography Open Database and relaxing it with the learned potential PET-OMat"}, "ground_state": {"method": "r²SCAN+rVV10", "program": "dft", "energy_above_hull_meV_per_atom": 24, "magnetic_order": "none"}, "notes_on_the_results": {"notes": ["The supercell has 64 atoms and repeats every 12.0 Å, with the crystal's lattice held. The vacancy is made by removing Ga³⁺, against a uniform background charge, so no polaron goes with it. The crystal's gap is too narrow to tell whether the vacancy keeps that charge, or passes some of it to the bands.", "On the potential's vacancy and saddle, r²SCAN+rVV10 found forces of 0.08 eV/Å (rms). Relaxing them in r²SCAN+rVV10 moved atoms by up to 0.09 Å. That took 1 step for the vacancy and 1 step for the saddle.", "In the supercell the potential has 1.77 eV for the saddle that limits its own easiest path, and on the same structures, with no atom moved, a second potential, PET-OMat, has 1.43 eV.", "The search follows a limited number of forms and hops, and can miss a lower path. Of 4 candidate hops, 3 were followed to a saddle.", "The remaining notes are on the crystal's structure and ground state.", "In r²SCAN+rVV10, a gap as narrow as this crystal's is often half the real one, or less."]}, "run_times": {"this_property": ["The learned potential PET-MAD, relaxations and nudged elastic bands for a vacancy's hops (63 atoms, at least 3 paths, minima and saddles relaxed again with 255 atoms): 2.7 min on 16 vCPUs (AMD EPYC).", "The learned potential PET-MAD, finite-difference Hessian to precondition DFT's steps, 4 runs (63 atoms): 56 to 67 s each on 4 vCPUs (AMD EPYC), summing to 4.2 min.", "r²SCAN+rVV10 single point, 8 runs (63 atoms, 4 k-points, charged cell): 14 to 25 s each on 16 vCPUs (AMD EPYC), summing to 2.2 min.", "Together these used 96 vCPU-minutes."]}}